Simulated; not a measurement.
{"formula": "Na4Sc3UTe8", "space_group": "R-3m", "property": "effective masses", "method": {"name": "r²SCAN+rVV10 without spin–orbit coupling or phonons, as the bare bands' conductivity masses, averaged over each edge's carriers at 300 K", "program": "The DFT code and BoltzTraP2 26.3.1", "known_error": "We have no test on magnets or on bands as narrow as its holes', whose masses depend strongly on the functional, and whose real carriers often hop as small polarons."}, "notes": ["A carrier's mass is the harmonic mean over directions.", "The distance to the next band is the least at one k-point, among the states within 0.1 eV of the edge.", "The masses are averaged over magnetic domains.", "The moments are held in their order, which a real crystal may have lost at 300 K. Another order, even of nearly the same energy, can halve or double a heavy mass.", "Values are capped at 50 mₑ. A heavier mass is only rough, and the interpolation's noise can make it far too light.", "The calculated cell is nearly 8 copies of a smaller one. That folds the bands, so the next band can be the same one, brought from another wavevector.", "In reality an actinide's 5f bands are much changed by spin–orbit coupling and by correlation, which are left out, so the figures for any edge that is made of them are only a rough guide.", "The remaining notes are on the crystal's structure and ground state.", "A partly filled 5f shell has several states in r²SCAN, and a calculation can end in one that is up to 0.1 eV per atom above the lowest, with another gap and another ranking of the magnetic orders.", "The ground state's moments on uranium are the spins alone, without the orbital moments that spin–orbit coupling brings. The real moments on uranium, and their order, may be quite different, or they may vanish.", "The ground state's band edges weren't searched for again with spin–orbit coupling, so its gap with that may be too wide. The ground state's two gaps alone don't show whether spin–orbit coupling has inverted the bands.", "With spin–orbit coupling a gap in r²SCAN+rVV10 is usually too narrow, unless the bands are inverted, so it needn't be nearer the real one than the gap without.", "r²SCAN+rVV10 can choose the wrong magnetic order, or give one to a crystal that really has none."], "caution": "Some of these results are doubtful; see the notes after them.", "structure": {"cell": {"a": 8.588, "c": 22.236}, "sites": [["Na", "3a", 0, 0, 0], ["Na", "9e", 0.5, 0, 0], ["Sc", "9d", 0.5, 0, 0.5], ["U", "3b", 0, 0, 0.5], ["Te", "6c", 0, 0, 0.2403], ["Te", "18h", 0.1589, 0.8411, 0.09]], "relaxed_in": "r²SCAN+rVV10", "starting_structure": "a calculated one from the Alexandria database"}, "values": {"electron_mass_mₑ": 0.67, "electron_masses_by_direction_mₑ": {"in the ab plane": 0.56, "along c": 1.1}, "electron_density_of_states_mass_mₑ": 1.4, "effective_density_of_conduction_states_at_300_K_per_cm3": 4.4e+19, "distance_to_the_next_conduction_band_of_its_spin_eV": 0.0, "hole_mass_mₑ": 16, "hole_masses_by_direction_mₑ": {"in the ab plane": 12, "along c": "over 50"}, "hole_density_of_states_mass_mₑ": 7.7, "effective_density_of_valence_states_at_300_K_per_cm3": 5.4e+20, "distance_to_the_next_valence_band_of_its_spin_eV": 0.0}, "ground_state": {"method": "r²SCAN+rVV10", "program": "dft", "energy_above_hull_meV_per_atom": 14, "magnetic_order": "antiferromagnetic", "kind_of_order_is_decided_in_this_method": false}, "notes_on_the_results": {"notes": ["Spin–orbit coupling, which is left out, takes much of r²SCAN+rVV10's gap, so the real masses may be far from these, and even several times lighter.", "Two bands of one spin meet at the conduction bottom, to within 5 meV.", "Holes: 12.2 mₑ in the ab plane and 51 along c, with a harmonic mean of 16.4. Their density-of-states mass, with all bands and valleys, is 7.75 mₑ. At the edge's own wavevector, the next band of its spin lies 0.05 eV lower. Among the states within 0.1 eV of the edge, that vertical distance falls to zero.", "The gap of these bands, 0.19 eV, is well under HSE06's, 1.04, so their edges may be other states than the real ones, or have other shapes.", "The remaining notes are on the crystal's structure and ground state.", "In r²SCAN+rVV10, a gap as narrow as this crystal's is often half the real one, or less."]}, "run_times": {"this_property": ["r²SCAN+rVV10 single point with band energies, 6 runs (32 atoms, 256 k-points, spin-polarised): from 49 min (bands at 320 k-points) to 1.7 h (bands at 254 k-points) on 16 vCPUs, summing to 7.7 h.", "BoltzTraP2, band interpolation and Boltzmann transport (32 atoms, 18 bands, 661 irreducible k-points): 12 s on 4 vCPUs (AMD EPYC).", "Together these used 123 vCPU-hours."]}}